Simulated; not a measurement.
{"formula": "Cr4SnGeN2", "space_group": "P-6m2", "property": "magnetic ground state among collinear orders", "method": {"name": "r²SCAN", "program": "dft", "known_error": "On metals of V to Ni other than oxides and halides in our tests, it told rightly whether a magnet has a net moment or is an antiferromagnet in 82 of 96, made strong magnets' net moments 14% too large on average, and gave moments to 13 of 22 that have no magnetic order. Its competing phases and elements may have used any of our builds. Put on one zero, their energies agreed within 0.13 meV per atom in nine of ten, but about one magnetic run in fifty ended in another state."}, "notes": ["The moments are spins alone, and a site's is that within a sphere whose radius is about 0.4 of its atom's shortest bond.", "A label such as Cr1 counts that element's sites, in the structure's order.", "The values with spin–orbit coupling rest on a further run, with no atom moved and the spins started along c. All the others leave it out.", "Plain r²SCAN's moments in the antiferromagnetic metals that we tested were about right where the measured ones are large, but 1 to 2 μB too high where those are about 2 μB or less. Plain r²SCAN also gives moments, small or large, to many metals that have no magnetic order.", "r²SCAN's large moments on Cr made several metals' volumes over 5% too large in our tests.", "r²SCAN puts the magnetic metals Cr, Fe and Co too low in energy beside many of their compounds, so this crystal's energy above the hull may be too high."], "caution": "Some of these results are doubtful; see the notes after them.", "structure": {"cell": {"a": 3.061, "c": 12.484}, "sites": [["Cr", "2g", 0, 0, 0.3441], ["Cr", "2h", "1/3", "2/3", 0.1801], ["Sn", "1a", 0, 0, 0], ["Ge", "1d", "1/3", "2/3", 0.5], ["N", "2i", "2/3", "1/3", 0.2533]], "relaxed_in": "r²SCAN", "starting_structure": "a calculated one from the Open Quantum Materials Database"}, "values": {"magnetic_order": "antiferromagnetic", "kind_of_order_is_decided_in_this_method": true, "net_moment_μB_per_formula_unit": 0.0, "site_moments_μB": {"Cr1": [2.62, -2.62], "Cr2": [1.75, -1.75], "N": [0.05, -0.05]}, "with_spin_orbit": {"sizes_of_spin_moments_μB": {"Cr": {"from": 1.74, "to": 2.62}}}, "without_it_on_the_same_k_points": {"sizes_of_spin_moments_μB": {"Cr": {"from": 1.74, "to": 2.62}}}, "list_of_orders": [{"order": "the ground state's order (spins opposed in all of the Cr1–Cr2 pairs at 2.70 Å, all of the Cr1–Cr1 pairs at 3.89 Å, all of the Cr1–Cr2 pairs at 4.08 Å and all of the Cr2–Cr2 pairs at 4.50 Å)", "energy_meV_per_magnetic_atom": -235}, {"order": "spins opposed in all of the Cr1–Cr2 pairs at 2.70 Å, all of the Cr1–Cr1 pairs at 3.89 Å, all of the Cr1–Cr2 pairs at 4.08 Å and none of the Cr2–Cr2 pairs at 4.50 Å", "energy_meV_per_magnetic_atom": -197}, {"order": "spins opposed in all of the Cr1–Cr2 pairs at 2.70 Å, none of the Cr1–Cr1 pairs at 3.89 Å, all of the Cr1–Cr2 pairs at 4.08 Å and none of the Cr2–Cr2 pairs at 4.50 Å", "energy_meV_per_magnetic_atom": -188}, {"order": "parallel spins", "energy_meV_per_magnetic_atom": 0}]}, "ground_state": {"method": "r²SCAN", "program": "dft", "energy_above_hull_meV_per_atom": 120}, "notes_on_the_results": {"notes": ["By their coarse meshes of k-points, the list's energies can be several meV off.", "Spins are opposed in all of the Cr1–Cr2 pairs at 2.70 Å and in none of the Cr1–Cr1 pairs at 3.06 Å. The spins form alternating (001) layers, 2.0 to 4.5 Å apart. The pairs that N bridges at over 140° are Cr–N–Cr at 4.08 Å (175°), all opposed.", "This is the lowest state found from 26 collinear starts. The list's distances and energies, per Cr, are from rougher runs with fewer k-points, on one structure close to the final one. With the two compared states relaxed and with the full k-points, this state lies 184 meV per Cr below parallel spins. The list leaves out further states, from −83 up."]}}